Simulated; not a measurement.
{"formula": "K4AgF5", "space_group": "I4/m", "property": "effective masses", "method": {"name": "r²SCAN without spin–orbit coupling or phonons, as the bare bands' conductivity masses, averaged over each edge's carriers at 300 K", "program": "The DFT code and BoltzTraP2 26.3.1", "known_error": "We have no test on bands as narrow as its holes', whose masses depend strongly on the functional, and whose real carriers often hop as small polarons, while in our tests the electrons' masses of 12 semiconductors were 8% off HSE06's."}, "notes": ["A carrier's mass is the harmonic mean over directions.", "The distance to the next band is the least at one k-point, among the states within 0.1 eV of the edge.", "Values are capped at 50 mₑ. A heavier mass is only rough, and the interpolation's noise can make it far too light.", "Coordinates of k are in the reciprocal axes of the conventional cell.", "The remaining notes are on the crystal's structure and ground state.", "r²SCAN puts Cu's and Ag's filled d levels too high, so such a compound's gap is typically 1 to 2 eV too narrow, and can close."], "structure": {"cell": {"a": 8.242, "c": 5.258}, "sites": [["K", "8h", 0.2037, 0.4009, 0], ["Ag", "2a", 0, 0, 0], ["F", "2b", 0, 0, 0.5], ["F", "8h", 0.0931, 0.7122, 0]], "relaxed_in": "r²SCAN", "starting_structure": "a calculated one from the Alexandria database"}, "values": {"electron_mass_mₑ": 0.65, "electron_masses_by_direction_mₑ": {"in the ab plane": 0.67, "along c": 0.62}, "electron_density_of_states_mass_mₑ": 0.64, "effective_density_of_conduction_states_at_300_K_per_cm3": 1.3e+19, "conduction_bottom_at": "Γ", "distance_to_the_next_conduction_band_eV": 3.89, "hole_mass_mₑ": 4.0, "hole_masses_by_direction_mₑ": {"in the ab plane": "over 50", "along c": 1.3}, "hole_density_of_states_mass_mₑ": 14, "effective_density_of_valence_states_at_300_K_per_cm3": 1.3e+21, "valence_top_at": "zone-boundary point k = (0.5, 0.5, 0.5)", "distance_to_the_next_valence_band_eV": 0.0}, "ground_state": {"method": "r²SCAN", "program": "dft", "energy_above_hull_meV_per_atom": 19, "magnetic_order": "none"}, "notes_on_the_results": {"notes": ["Holes, whose edge lies at the zone-boundary point k = (0.5, 0.5, 0.5): 280 mₑ in the ab plane and 1.34 along c, with a harmonic mean of 3.99. Their density-of-states mass, with all bands and valleys, is 13.9 mₑ. At the edge's own wavevector, the next band lies 0.08 eV lower. Among the states within 0.1 eV of the edge, that vertical distance falls to zero."]}, "run_times": {"this_property": ["r²SCAN single point with band energies (10 atoms, 48 k-points, bands at 50 k-points): 8 s on 4 vCPUs (Intel Xeon).", "r²SCAN single point with band energies, 4 runs (10 atoms, 48 k-points): from 10 s (bands at 235 k-points) to 15 s (bands at 320 k-points) on 16 vCPUs (Intel Xeon), summing to 45 s.", "BoltzTraP2, band interpolation and Boltzmann transport (10 atoms, 3 bands, 508 irreducible k-points): 5 s on 4 vCPUs (AMD EPYC).", "Together these used 13 vCPU-minutes."]}}